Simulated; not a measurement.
{"formula": "Sr6Y2Al4O15", "space_group": "C2", "property": "piezoelectric response", "method": {"name": "r²SCAN, from the Berry phases and stresses of strained cells, the Born charges and the vibrations at Γ, at 0 K", "program": "dft", "known_error": "In our tests of r²SCAN on three crystals like wurtzite, d₃₃ was 2 to 20% from the measured one, and a soft crystal's coefficients, or those whose electrons' and atoms' parts largely cancel, can be much further off."}, "notes": ["The coefficients are the independent ones of one domain, in Voigt's notation, with x along a and y in the plane of a and b. e is for a held strain, and d for a free crystal.", "The remaining notes are on the crystal's structure and ground state.", "The gap in r²SCAN is typically 20 to 30% too narrow, by our tests."], "values": {"largest_longitudinal_e_C_per_m2": 0.51, "largest_longitudinal_d_pC_per_N": 4.0, "largest_shear_d_pC_per_N": 6.8, "size_of_hydrostatic_d_pC_per_N": 2.6, "largest_longitudinal_g_mV_m_per_N": 24.8, "largest_thickness_coupling_k2_percent": 0.9, "largest_shear_thickness_coupling_k2_percent": 1.8, "largest_clamped_film_e31f_C_per_m2": 0.4, "largest_harvesting_figure_GPa": 1.0, "e_C_per_m2": {"e14": -0.16, "e16": 0.35, "e21": 0.33, "e22": 0.39, "e23": -0.09, "e25": 0.11, "e34": 0.08, "e36": 0.1}, "d_pC_per_N": {"d14": -3.4, "d16": 6.7, "d21": 2.2, "d22": 2.3, "d23": -1.9, "d25": 1.6, "d34": 1.4, "d36": 1.7}, "elastic_constants_GPa": {"C11": 172, "C12": 50.2, "C13": 81.0, "C22": 172, "C23": 63.3, "C33": 211, "C44": 55.7, "C55": 67.6, "C66": 54.5, "C15": -5.6, "C25": 3.9, "C35": -2.5, "C46": 3.9}}, "structure": {"cell": {"a": 17.579, "b": 5.732, "c": 7.698, "beta": 90.75}, "sites": [["Sr", "2a", 0, 0, 0], ["Sr", "2b", 0, 0.9354, 0.5], ["Sr", "4c", 0.1591, 0.5645, 0.9672], ["Sr", "4c", 0.1733, 0.5452, 0.5043], ["Y", "4c", 0.157, 0.0405, 0.2463], ["Al", "4c", 0.013, 0.5006, 0.2267], ["Al", "4c", 0.1907, 0.0522, 0.7561], ["O", "2a", 0, 0.5041, 0], ["O", "4c", 0.0432, 0.216, 0.272], ["O", "4c", 0.0706, 0.6139, 0.6918], ["O", "4c", 0.0883, 0.7041, 0.2589], ["O", "4c", 0.1371, 0.0327, 0.9482], ["O", "4c", 0.1591, 0.0401, 0.5372], ["O", "4c", 0.2399, 0.3199, 0.7668], ["O", "4c", 0.2394, 0.3292, 0.227]], "relaxed_in": "r²SCAN", "starting_structure": "a calculated one from the Materials Project"}, "ground_state": {"method": "r²SCAN", "program": "dft", "energy_above_hull_meV_per_atom": 0, "magnetic_order": "none"}, "notes_on_the_results": {"notes": ["The longitudinal e is largest in size along (x, y, z) = (0.71, 0.71, 0.03), at +0.51 C/m². Of that, −0.02 comes from the electrons with the atoms held, and +0.53 from the atoms' shifts.", "A plate's most nearly longitudinal thickness vibration has a coupling k² of up to 0.9%, with the plate's normal along (x, y, z) = (−0.71, −0.71, 0.01). Along it, the static permittivity with the cell held is 18.4, and the stiffness against stretching is 165 GPa. A shear thickness vibration's k² is up to 1.8%, with the normal along (x, y, z) = (−0.97, 0.00, 0.24). Its motion is along (x, y, z) = (0.00, 1.00, 0.00), with an e of 0.35 C/m² in size and a stiffness at zero field of 52.7 GPa. The static permittivity along that normal is 14.8.", "In a film that its substrate holds in the plane, the transverse coefficient e₃₁,f, which is the charge on its faces for a stretch in the plane, is up to 0.40 C/m² in size, with the film's normal along (x, y, z) = (0.85, 0.52, 0.10). With that normal, e₃₁,f is −0.40 C/m² for a stretch along (x, y, z) = (−0.44, 0.57, 0.69), against −0.06 for one across that. Of the −0.40, +0.04 comes from the electrons with the atoms held, and −0.44 from the atoms' shifts, to which the vibration at 66 cm⁻¹ (72% Sr and 22% O, by kinetic energy) gives −0.25. The harvesting figure e₃₁,f²/ε is up to 1.0 GPa, with the normal along (x, y, z) = (0.87, 0.49, 0.10), where the film's relative permittivity is 17.4.", "In size, the largest longitudinal d is 4.0 pC/N, along (x, y, z) = (0.74, 0.67, 0.00). The largest voltage coefficient g of a plate with electrodes on its faces, which is d over the free crystal's permittivity, both along its normal, is 24.8 mV m/N, along (x, y, z) = (0.79, 0.61, −0.06). The largest shear coefficient of any cut is 6.8 pC/N in size, with the field along (x, y, z) = (−0.99, 0.00, 0.15), and the shear in a plane that contains the field. The hydrostatic coefficient, which is the polarisation that an equal pressure on all sides gives, is 2.6 pC/N in size. For a field along the polar axis, in whichever sense gives the larger result, the least of the three principal strain coefficients is −2.1 pC/N."]}, "run_times": {"this_property": ["r²SCAN DFPT Γ-point phonons, permittivity and Born charges with their ground state (27 atoms, 24 k-points, further k-points of its own for the field's response): 1.9 min on 16 vCPUs (AMD EPYC).", "r²SCAN single point with Berry-phase polarisation, 9 runs (27 atoms, 100 k-points): 61 s to 1.9 min each on 16 vCPUs (AMD EPYC), summing to 13 min.", "Together these used 4.1 vCPU-hours."]}}